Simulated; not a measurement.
{"formula": "FrMnAtO6", "space_group": "P312", "property": "refractive index and optical absorption", "method": {"name": "r²SCAN+U by independent particles, moved to HSE06's gap, without excitons, local fields, phonons or spin–orbit coupling", "program": "dft", "known_error": "We have no test on magnets, and in our tests on 54 other crystals with direct gaps over 1.2 eV, it missed the refractive index measured below the gap by 3% on average."}, "notes": ["In a magnet one shift for all transitions is crude, and those within an ion's own shell, which colour many such crystals, are missing. If p, d or f levels of At form a band edge, spin–orbit coupling mixes them, which can brighten a weak or forbidden transition, though not one that parity forbids, and can shrink the spread between polarisations.", "The onsets share the error of HSE06's gap. In our tests on 44 magnetic insulators of 3d metals, HSE06 missed the measured gap, mostly an edge of absorption, by 0.7 eV on average, and was usually too wide.", "The remaining notes are on the crystal's structure and ground state.", "Nearly all the compounds of At and Fr from which the hull is built are copies of like elements' compounds, so a missing competing phase is likelier than usual.", "Spin–orbit coupling, left out unless a result names it, is strong in At. In our r²SCAN tests it raised four astatides' formation energies by 0.2 eV per At atom, lowered KAtF₄'s by as much, and narrowed the astatides' gaps by up to 0.9 eV.", "In our tests on oxides, the gap in r²SCAN with a U missed measured ones by 0.5 eV on average, and was about as often too wide as too narrow.", "r²SCAN+U can choose the wrong magnetic order, or give one to a crystal that really has none."], "caution": "Some of these results are doubtful; see the notes after them.", "values": {"refractive_index_at_long_wavelengths": 2.05, "electronic_permittivity": 4.22, "refractive_index_at_589_nm": 2.18, "refractive_index_at_589_nm_by_polarisation": {"across c": 2.26, "along c": 2.01}, "birefringence_at_long_wavelengths": 0.193, "birefringence_at_589_nm": 0.256, "abbe_number": null, "onset_of_direct_absorption_at_1_per_μm_eV": 2.81, "onset_above_band_gap_eV": 0.24, "onset_of_direct_absorption_at_10_per_μm_eV": 3.2, "direct_absorption_at_589_nm_per_μm": 0, "efficiency_of_an_ideal_solar_cell_0.5_μm_thick_by_direct_absorption_percent": 7.4}, "structure": {"cell": {"a": 5.198, "c": 7.025}, "sites": [["Fr", "1a", 0, 0, 0], ["Mn", "1d", "1/3", "2/3", 0.5], ["At", "1f", "2/3", "1/3", 0.5], ["O", "6l", 0.3756, -0.0146, 0.6572]], "relaxed_in": "r²SCAN+U (U = 1.7 eV on Mn)", "starting_structure": "a guess, made by putting other elements into another crystal's structure, with its cell estimated from like compounds, by learned potentials and a fit to DFT's volumes"}, "ground_state": {"method": "r²SCAN+U", "program": "dft", "energy_above_hull_meV_per_atom": 102, "magnetic_order": "antiferromagnetic"}, "notes_on_the_results": {"notes": ["Every transition is moved up by 1.04 eV, which makes the least direct gap 2.61 eV, as in HSE06. The band gap in HSE06 is 2.57 eV, and without phonons nothing is absorbed between the two.", "The transition across r²SCAN+U's least direct gap is weak: its Kane energy 2|p|²/m is 0.05 eV, as a mean over polarisations (0.07 across c and 0.00 along c). No transition at that point up to 3.0 eV higher has a mean Kane energy of 1 eV.", "Some polarisation reaches 1 per μm at 2.69 eV, and at 2.87 eV all of them do, a spread of 0.18 eV. By axis, it is first reached at 2.78 eV across c and 2.86 eV along c.", "Up to 10 eV, the mean ε₂, smoothed by 0.1 eV, has peaks of 4.8 at 4.4 eV, 2.6 at 5.5 eV, 4.4 at 6.5 eV and 5.0 at 8.6 eV.", "The mean index rises by 0.1364 from 656 to 486 nm, for an Abbe number of 8.6, which doesn't count, since the crystal absorbs at or near those wavelengths.", "Sunlight (AM1.5G) offers 5.4 mA/cm² above the band gap of 2.57 eV, of which a film 500 nm thick on a mirror, with no reflection at its front, absorbs 3.6. With only the radiative loss of a perfect absorber with that gap, a film's efficiency would be 7.4%.", "The order of its spins splits polarisations that the given structure makes alike, so the spread of the onsets is unsure, and the birefringence may owe something to that order."]}, "run_times": {"this_property": ["HSE06 single point with band energies (18 atoms, 24 k-points, bands at 5 k-points, spin-polarised): 54 s on 32 vCPUs (AMD EPYC).", "r²SCAN+U single point with independent-particle optics, 2 runs (18 atoms, 162 k-points, spin-polarised): 2.6 min (1 k-point for the optics, 39 empty bands) and 55 min (75 empty bands, k·p interpolation between the k-points) on 16 vCPUs (Intel Xeon).", "Together these used 16 vCPU-hours."]}}